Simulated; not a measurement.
{"formula": "W2MnFe3", "space_group": "R-3m", "property": "orbital make-up of the electronic states", "method": {"name": "r²SCAN, with Löwdin's projections of the states", "program": "our DFT code", "known_error": "In our tests on 61 crystals, our DFT code and VASP agreed within 0.05 eV on a centre and 1 point on a share nine times in ten, but another choice of orbitals often changes a share by 10 to 60% of itself, and typically moves a centre by 0.1 eV, or by 0.3 for an early metal's d and 0.7 for a metal's p."}, "notes": ["Our DFT code projects the states on free atoms' orbitals, made orthogonal by Löwdin's method, and our own script averages over energy, so counts and shares are approximate.", "A shell's centre is the mean energy of the middle 80% of its filled states, over all its element's atoms, and its marks are the means around their 10% and 90% points. Its count includes its share of the bonds, so a formally empty shell has one too.", "Energies are from the Fermi level, and states are counted down to −12 eV, or −17 for W 5d. A shell may have gaps between its marks, so its centre is a mean and needn't be a level. Weight in a distant band can pull a mark far out, and the centre too.", "Densities of states are of both spins, and are converged to about 5%, except beside narrow peaks and in dips. Those at the Fermi level are averaged over about 0.1 eV, so beside a steep edge they take in its tail.", "The rest of the states lies in shells that aren't named, such as most elements' outer s, or in no orbital, as between the atoms. Most metals' empty p shells aren't projected on, so their neighbours' counts and shares take in part of that weight.", "These states are calculated without spin–orbit coupling, which would split W 5d.", "The remaining notes are on the crystal's structure and ground state.", "r²SCAN puts the magnetic metals Cr, Fe and Co too low in energy beside many of their compounds, so one that has been made can seem unstable, most of all where that element is among its competing phases.", "r²SCAN can give a metal moments that are too large, or that the real one lacks, and can choose the wrong order."], "caution": "The crystal's structure or ground state is in some doubt; see the notes after the results.", "structure": {"cell": {"a": 4.733, "c": 11.915}, "sites": [["W", "6c", 0, 0, 0.3745], ["Mn", "3a", 0, 0, 0], ["Fe", "9d", 0.5, 0, 0.5]], "relaxed_in": "r²SCAN", "starting_structure": "a calculated one from the Alexandria database"}, "values": {"filled_shells": {"W 5d": {"electrons_per_atom": 5.1, "centre_eV": -2.64, "lower_mark_eV": -5.1, "upper_mark_eV": -0.6}, "Mn 3d": {"electrons_per_atom": 5.7, "centre_eV": -2.76, "lower_mark_eV": -4.8, "upper_mark_eV": -0.7}, "Fe 3d": {"electrons_per_atom": 6.7, "centre_eV": -2.89, "lower_mark_eV": -5.0, "upper_mark_eV": -0.9}}, "states_at_the_fermi_level_per_eV_per_atom": 0.76, "mean_states_per_eV_per_atom_in_ranges_from_the_fermi_level": {"−1.5 to 0 eV": 0.89, "−0.3 to 0 eV": 0.93, "0 to 0.3 eV": 0.72, "0 to 1.5 eV": 0.95}, "shares_at_the_fermi_level_percent": {"Fe 3d": 43, "W 5d": 35, "Mn 3d": 13, "the rest": 10}, "states_at_the_fermi_level_per_eV_per_atom_of_its_element": {"W 5d": 0.79, "Mn 3d": 0.59, "Fe 3d": 0.65}}, "ground_state": {"method": "r²SCAN", "program": "our DFT code", "energy_above_hull_meV_per_atom": 145, "magnetic_order": "antiferromagnetic"}, "repeats": [{"of": "the analysis of the shells", "report": ["Our own script projected VASP's r²SCAN states of our DFT code's structure on free atoms' orbitals, made orthogonal by Löwdin's method, so counts and shares are approximate.", "Filled states per atom, of the shells that this analysis covers, with their centre, and in brackets their mean energies around the 10% and the 90% mark: W 5d, 5.1 electrons at −2.65 eV (−5.15 to −0.57); Mn 3d, 5.7 electrons at −2.76 eV (−4.83 to −0.65); Fe 3d, 6.7 electrons at −2.89 eV (−4.96 to −0.94).", "Energies are from the Fermi level, and states are counted down to −12 eV, or −17 for W 5d. A shell may have gaps between its marks, and a little weight in a distant band can pull either one far out."]}, {"of": "the analysis of the Fermi level", "report": ["Our own script projected VASP's r²SCAN states of our DFT code's structure on free atoms' orbitals, made orthogonal by Löwdin's method, so counts and shares are approximate.", "States at the Fermi level, per eV and per atom of each element: W 5d 0.782, Mn 3d 0.582 and Fe 3d 0.643. So the states there are 35% W 5d, 13% Mn 3d, 43% Fe 3d and 10% in other orbitals.", "All the states, of both spins, per eV and atom: 0.752 at the Fermi level. Below it they average 0.936 over 0.3 eV and 0.885 over 1.5 eV, and above it 0.705 and 0.954.", "Within 1.5 eV of the Fermi level, and averaged over about 0.1 eV, that density is highest (1.33) at the lower end of that range. It is lowest (0.60) at −0.40 eV."]}], "notes_on_the_results": {"notes": ["Within 1.5 eV of the Fermi level the density of states, per eV and atom and averaged over about 0.1 eV, is highest (1.35) at the lower end of that range. Within 1.5 eV of the Fermi level it is lowest (0.60) at −0.40 eV.", "The remaining notes are on the crystal's structure and ground state.", "Another structure of this formula, one from OQMD in space group P6_3/mmc, lies 8 meV per atom below the crystal.", "In its magnetic order, a distortion shifts atoms by up to 0.06 Å, which is averaged out in the structure that is given."]}, "run_times": {"this_property": ["Our DFT code, r²SCAN single point with density of states (12 atoms, 9×9×9 k-mesh, 16×16×16 k-mesh for the density of states, spin-polarised): 1.7 min on 16 vCPUs (AMD EPYC)."]}}